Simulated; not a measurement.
{"formula": "Ba10Bi7Sb3O30", "space_group": "P-1", "property": "self-trapping of a carrier as a small polaron", "of": {"carrier": "hole"}, "method": {"name": "r²SCAN supercell at one k-point, searched from several distortions in PBEsol, with the carrier's self-interaction avoided by taking its energy from an orbital of the distorted, neutral cell and its forces from a run with a twentieth of it", "program": "VASP 6.6.1, with our DFT code for the permittivities", "known_error": "In 34 cases in oxides and halides, of which only three were free holes, it agreed with measurement on whether a carrier traps itself."}, "notes": ["A starting distortion around a single atom was calculated for O, and for no other element.", "Only a few of the crystal's bonds and sites were distorted, so a trap elsewhere isn't ruled out.", "The values leave out spin–orbit coupling."], "structure": {"cell": {"a": 6.1, "b": 10.535, "c": 13.719, "alpha": 74.85, "beta": 76.59, "gamma": 73.22}, "sites": [["Ba", "2i", 0.0001, 0.25, 0.7437], ["Ba", "2i", 0.204, 0.1497, 0.4513], ["Ba", "2i", 0.2004, 0.6545, 0.945], ["Ba", "2i", 0.3946, 0.0508, 0.1533], ["Ba", "2i", 0.4054, 0.553, 0.6477], ["Bi", "1a", 0, 0, 0], ["Bi", "2i", 0.1951, 0.3995, 0.2023], ["Bi", "2i", 0.3973, 0.8006, 0.4022], ["Bi", "2i", 0.399, 0.3007, 0.8996], ["Sb", "1g", 0, 0.5, 0.5], ["Sb", "2i", 0.1989, 0.9017, 0.6993], ["O", "2i", -0.0101, 0.7774, 0.7216], ["O", "2i", 0.0548, 0.9415, 0.352], ["O", "2i", 0.0799, 0.9306, 0.8433], ["O", "2i", 0.118, 0.4745, 0.3561], ["O", "2i", 0.1486, 0.4739, 0.8412], ["O", "2i", 0.1622, 0.1796, 0.9225], ["O", "2i", 0.1994, 0.6306, 0.4775], ["O", "2i", 0.2741, 0.3312, 0.0514], ["O", "2i", 0.2601, 0.3455, 0.548], ["O", "2i", 0.3183, 0.8732, 0.5558], ["O", "2i", 0.3493, 0.8711, 0.043], ["O", "2i", 0.3711, 0.5729, 0.1238], ["O", "2i", 0.4032, 0.03, 0.6754], ["O", "2i", 0.4523, 0.7458, 0.7496], ["O", "2i", 0.4759, 0.7319, 0.2515]], "relaxed_in": "r²SCAN", "starting_structure": "a guess, made by putting other elements into another crystal's structure, and relaxing or resizing it with learned potentials"}, "values": {"trapping_energy_eV": 0.0}, "ground_state": {"method": "r²SCAN", "program": "our DFT code", "energy_above_hull_meV_per_atom": 2, "magnetic_order": "none"}, "notes_on_the_results": {"notes": ["The supercell has 100 atoms, and its images lie 10.5 Å apart. In that cell, at one mean-value k-point, away from Γ, VASP relaxed two starting distortions with PBEsol, in which none bound the hole, and then the likeliest of them with r²SCAN. In r²SCAN, at that k-point, the undistorted cell's highest filled orbital is 71% on O and 26% on Bi, counting only what lies within spheres about the atoms.", "No self-trapped hole was found. From the likeliest starting structure it spread too far to count as localised in both functionals, even when the forces that it exerts on the atoms were artificially increased. So the trapping energy is given as 0. A large polaron, wider than the cell, isn't ruled out.", "The remaining notes are on the crystal's structure and ground state.", "At its size, the gap in r²SCAN is typically 20 to 40% too narrow, by our tests, and can be under half the real one."]}, "run_times": {"this_property": ["Our DFT code, r²SCAN single point (50 atoms, 16 k-points): 26 s on 16 vCPUs (Intel Xeon).", "Our DFT code, r²SCAN DFPT Γ-point phonons, permittivity and Born charges with their ground state (50 atoms, 30 k-points, further k-points of its own for the field's response): 12 min on 16 vCPUs (AMD EPYC).", "pydefect, finite-size charge corrections, 2 runs: 3 s each on 4 vCPUs (Intel Xeon)."]}}